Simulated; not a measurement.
{"material": "amorphous SiO₂/largely crystalline HfO₂ with an oxide layer of 50% Rb and 50% Zr", "family": "dipole layers between amorphous silica and largely crystalline hafnia", "design": {"dopant": "Rb", "codopant": "Zr", "share": 50}, "added_cations_1e14_per_cm2": {"Rb": 3.63, "Zr": 3.63}, "method": "Learned potentials made this structure. NEP89 quenched the two films, and PET-MAD relaxed them, and then, with every mass set to 25 u, melted the middle of the stack at 5000 K, held it at 3200 K for 4.5 ps, cooled it to 1400 K in 9 ps and then to 100 K, and relaxed it. r²SCAN at 500 eV (PAW, Γ point, dipole correction) then relaxed it for up to 12 steps, towards 0.12 eV/Å. Atoms tagged 0 stayed where the potentials put them, and those tagged 2 moved as one body. The undoped stacks' and crystalline oxides' values were calculated beforehand in the DFT code, with the same PAW files. A threshold shift is the vacuum step of a blank, which is the same stack with a layer of HfO₂, less this stack's.", "check_against_measurements": "This method missed its check: for six elements, differences between mean shifts were 0.32 V off, where 0.25 was allowed and predicting no change gives 0.44. That supports a large change's direction, and not its size. The other quantities are unchecked. No measured shift was compared for Rb. No measured shift was compared for Zr.", "limits": "There is no silicon channel, gate metal or fixed charge, and the layer was put at the interface by hand. The potentials have no explicit long-range electrostatics. PET-MAD's energies favour large dipoles more than r²SCAN's do, so it probably exaggerates differences between layers. The slab's free faces can set its gap. The melt's height is fixed by an assumed volume for each oxide, which the added thickness mostly repeats.", "note": "This is one small glass. Its step scatters from glass to glass by 0.6 to 1.2 V, depending on the layer, so only the mean of many is a prediction. A state's shares are as the DFT code divides it among the atoms, and another division would give other shares.", "zero_of_the_shifts": "The blank only adds HfO₂ to HfO₂, which should shift nothing, yet its vacuum step lies 0.26 ± 0.05 V from that of the stack with no layer, for an unknown cause. So the zero of these shifts is unsure by about that much, and those from the blank were mostly more negative than the measured ones.", "threshold_shift_of_all_cells_V": {"mean": -1.13, "standard_error": 0.084, "cells": 127, "mean_from_the_stack_with_no_layer": -0.869}, "r2SCAN": {"vacuum_step_hafnia_less_silica_eV": -1.56, "slab_gap_eV": 3.596, "highest_filled_state_shares": {"Si": 0.06, "O": 0.93, "Hf": 0.0, "Zr": 0.0, "Rb": 0.01}, "lowest_empty_state_shares": {"Si": 0.01, "O": 0.44, "Hf": 0.15, "Zr": 0.39, "Rb": 0.02}, "threshold_shift_V": -0.067, "largest_force_left_eV_per_angstrom": 0.054, "dopants": {"Rb": {"effective_coordination_number": 5.61, "oxygen_bond_angstrom": 2.971, "share_of_its_oxygens_on_Si": 0.84, "share_of_its_oxygens_on_Hf": 0.16}, "Zr": {"effective_coordination_number": 5.08, "oxygen_bond_angstrom": 2.061, "share_of_its_oxygens_on_Si": 0.35, "share_of_its_oxygens_on_Hf": 0.53}}, "Si_O_Si_bridges": 45, "oxygens_on_one_Si": 7, "O_O_bonds": 0}, "structure_from_the_learned_potentials": {"cell_angstrom": [10.5, 10.5, 30.0], "elements": "Si Si O O Si O O Si O Si Si Si O O O O Si Si O O O O Si O O O O O Si O Si O O O O O Si O Si O Si O O O O O O O O O Si O Si Si Si Si O Si O O O O O Si Si O O O O O O Si O O O O O O Hf O O O O O Hf O O Hf O Hf O O Hf O O O Hf Hf O Hf Hf O O Hf O O O O Hf Hf O Hf Hf Hf O O O O Hf O O O O O O O Hf O Hf Hf O O Hf O O O O Hf Hf Hf O Hf O O O Zr Zr O Zr Rb Rb O Zr O O Rb O Rb O O O O", "tags": "100111101110010111010010101001011010100111000111111010001110000100111010112212212112222221111121121222211212222121211112221111112122212121211122111111111111111111", "positions_angstrom": [[8.954, 5.21, 13.944], [10.06, 7.42, 6.59], [2.42, 7.739, 7.728], [3.644, 7.864, 9.915], [10.004, 0.188, 14.043], [10.202, 2.345, 11.912], [6.176, 5.352, 10.548], [6.4, 3.985, 7.136], [6.481, 0.252, 11.222], [0.517, 2.896, 13.203], [7.059, 0.214, 14.684], [7.18, 6.887, 6.284], [9.618, 8.591, 7.642], [2.049, 3.155, 13.272], [2.889, 2.609, 8.652], [0.469, 9.191, 9.826], [9.522, 2.772, 10.514], [7.601, 5.031, 9.85], [6.654, 5.325, 6.194], [8.42, 6.083, 12.694], [2.307, 5.9, 5.933], [6.117, 7.909, 5.553], [4.875, 4.976, 11.491], [0.992, 3.598, 7.126], [4.002, 4.174, 10.342], [8.722, 7.001, 5.724], [10.028, 7.931, 11.712], [6.251, 1.048, 8.7], [8.091, 9.01, 8.007], [5.109, 4.196, 12.82], [3.432, 8.661, 8.578], [1.83, 0.149, 11.012], [10.209, 9.721, 15.319], [0.709, 1.144, 8.574], [8.465, 3.968, 10.714], [4.889, 4.062, 7.706], [8.597, 7.238, 11.539], [2.571, 5.163, 8.407], [4.986, 8.916, 6.178], [2.077, 8.21, 12.014], [1.434, 10.464, 9.452], [0.199, 10.074, 12.759], [0.806, 8.001, 5.686], [0.138, 6.085, 7.351], [6.625, 2.439, 6.555], [6.089, 9.915, 13.665], [10.251, 4.294, 13.629], [7.318, 8.248, 11.901], [6.376, 4.2, 17.007], [8.393, 6.463, 10.095], [3.573, 7.854, 11.494], [2.778, 10.134, 8.571], [0.747, 9.158, 11.496], [1.266, 2.675, 8.461], [3.678, 4.028, 8.772], [6.469, 0.862, 7.075], [4.043, 6.374, 11.963], [6.224, 9.415, 12.135], [8.588, 1.526, 10.002], [7.447, 4.266, 8.335], [7.717, 10.283, 7.019], [4.834, 8.659, 7.784], [3.55, 8.438, 5.491], [7.318, 0.54, 9.857], [1.484, 5.181, 7.181], [7.299, 7.582, 7.769], [0.252, 3.326, 9.587], [7.874, 9.556, 9.492], [7.321, 9.739, 15.931], [5.354, 0.035, 6.15], [4.694, 8.915, 11.964], [2.321, 7.546, 6.113], [1.44, 0.998, 17.034], [2.658, 2.584, 18.944], [3.741, 4.347, 24.458], [6.186, 7.842, 24.505], [10.441, 0.809, 20.466], [6.506, 6.09, 22.693], [7.623, 0.842, 22.973], [2.646, 9.518, 18.907], [3.785, 6.087, 22.497], [5.537, 9.629, 18.829], [2.657, 7.845, 20.865], [9.04, 9.589, 22.496], [7.624, 4.341, 22.979], [8.994, 7.842, 24.454], [3.74, 0.843, 24.448], [2.374, 7.839, 22.975], [6.181, 0.837, 24.498], [1.536, 4.327, 18.956], [2.672, 0.815, 20.807], [2.662, 6.164, 18.898], [9.342, 9.612, 20.377], [8.185, 7.792, 17.425], [8.988, 0.844, 24.45], [5.185, 0.816, 20.77], [1.446, 7.862, 19.24], [10.288, 6.09, 24.082], [9.254, 4.054, 16.729], [2.375, 4.341, 22.979], [5.039, 9.588, 24.077], [6.505, 2.592, 22.691], [1.26, 9.59, 22.695], [6.555, 4.279, 19.049], [8.116, 5.689, 18.812], [6.185, 4.337, 24.509], [1.497, 4.087, 16.929], [9.033, 2.595, 22.497], [5.037, 6.088, 24.085], [2.371, 0.842, 22.977], [3.784, 2.598, 22.498], [9.305, 6.03, 20.412], [7.626, 7.839, 22.978], [4.014, 2.594, 20.412], [1.256, 6.089, 22.688], [0.167, 6.297, 18.486], [5.582, 6.212, 18.799], [0.082, 9.436, 18.59], [9.291, 2.624, 20.333], [8.992, 4.347, 24.455], [3.788, 9.587, 22.492], [1.254, 2.59, 22.688], [7.931, 4.323, 20.865], [5.184, 7.874, 20.609], [2.671, 4.356, 20.801], [10.48, 4.404, 20.377], [1.473, 0.817, 19.031], [7.904, 7.84, 20.656], [10.287, 9.589, 24.084], [4.106, 6.124, 20.364], [0.936, 7.838, 24.505], [0.93, 0.842, 24.506], [5.036, 2.59, 24.084], [0.148, 2.571, 18.704], [0.935, 4.338, 24.505], [5.163, 4.36, 20.537], [3.744, 7.841, 24.447], [4.07, 9.586, 20.395], [10.286, 2.59, 24.082], [6.671, 7.912, 19.029], [7.928, 0.875, 20.892], [6.582, 0.893, 19.344], [6.51, 9.588, 22.685], [9.034, 6.092, 22.496], [8.421, 0.48, 13.813], [9.036, 9.807, 16.945], [9.236, 6.053, 17.091], [9.408, 6.284, 15.091], [7.586, 3.037, 16.05], [1.793, 6.057, 13.887], [3.898, 2.933, 15.376], [5.38, 2.469, 18.85], [0.287, 2.505, 16.589], [0.116, 1.742, 14.397], [6.401, 1.594, 15.197], [3.916, 1.702, 11.86], [7.771, 4.245, 14.459], [5.973, 6.433, 14.435], [7.866, 2.572, 18.91], [8.929, 1.377, 16.657], [10.456, 7.816, 20.614], [8.034, 9.933, 18.85]]}, "structure_after_r2SCAN": {"cell_angstrom": [10.5, 10.5, 30.0], "elements": "Si Si O O Si O O Si O Si Si Si O O O O Si Si O O O O Si O O O O O Si O Si O O O O O Si O Si O Si O O O O O O O O O Si O Si Si Si Si O Si O O O O O Si Si O O O O O O Si O O O O O O Hf O O O O O Hf O O Hf O Hf O O Hf O O O Hf Hf O Hf Hf O O Hf O O O O Hf Hf O Hf Hf Hf O O O O Hf O O O O O O O Hf O Hf Hf O O Hf O O O O Hf Hf Hf O Hf O O O Zr Zr O Zr Rb Rb O Zr O O Rb O Rb O O O O", "tags": "100111101110010111010010101001011010100111000111111010001110000100111010112212212112222221111121121222211212222121211112221111112122212121211122111111111111111111", "positions_angstrom": [[9.063, 5.183, 13.97], [10.06, 7.42, 6.59], [2.42, 7.739, 7.728], [3.677, 7.858, 9.904], [10.127, 0.115, 14.101], [10.2, 2.285, 11.924], [6.221, 5.327, 10.568], [6.4, 3.985, 7.136], [6.56, 0.254, 11.254], [0.555, 2.817, 13.2], [7.182, 0.122, 14.714], [7.18, 6.887, 6.284], [9.618, 8.591, 7.642], [2.094, 3.051, 13.221], [2.889, 2.609, 8.652], [0.51, 9.174, 9.84], [9.544, 2.748, 10.524], [7.637, 5.015, 9.855], [6.654, 5.325, 6.194], [8.534, 6.074, 12.728], [2.307, 5.9, 5.933], [6.117, 7.909, 5.553], [4.91, 4.966, 11.489], [0.992, 3.598, 7.126], [4.02, 4.189, 10.335], [8.722, 7.001, 5.724], [10.087, 7.936, 11.727], [6.251, 1.048, 8.7], [8.091, 9.01, 8.007], [5.104, 4.186, 12.826], [3.432, 8.661, 8.578], [1.853, 0.162, 11.006], [10.362, 9.675, 15.392], [0.709, 1.144, 8.574], [8.484, 3.941, 10.72], [4.889, 4.062, 7.706], [8.676, 7.216, 11.553], [2.571, 5.163, 8.407], [4.986, 8.916, 6.178], [2.156, 8.206, 12.016], [1.438, 10.465, 9.455], [0.34, 10.028, 12.822], [0.806, 8.001, 5.686], [0.138, 6.085, 7.351], [6.625, 2.439, 6.555], [6.199, 9.825, 13.698], [10.324, 4.23, 13.623], [7.378, 8.212, 11.902], [6.543, 4.077, 17.09], [8.448, 6.436, 10.114], [3.645, 7.864, 11.482], [2.778, 10.134, 8.571], [0.823, 9.147, 11.51], [1.266, 2.675, 8.461], [3.678, 4.028, 8.772], [6.469, 0.862, 7.075], [4.126, 6.388, 11.949], [6.306, 9.397, 12.142], [8.617, 1.515, 9.968], [7.447, 4.266, 8.335], [7.717, 10.283, 7.019], [4.834, 8.659, 7.784], [3.55, 8.438, 5.491], [7.34, 0.54, 9.85], [1.484, 5.181, 7.181], [7.299, 7.582, 7.769], [0.277, 3.319, 9.611], [7.877, 9.552, 9.489], [7.454, 9.66, 15.973], [5.354, 0.035, 6.15], [4.768, 8.932, 11.936], [2.321, 7.546, 6.113], [1.59, 0.931, 17.082], [2.87, 2.496, 18.989], [4.009, 4.263, 24.521], [6.454, 7.757, 24.569], [10.677, 0.721, 20.518], [6.774, 6.006, 22.757], [7.89, 0.758, 23.037], [2.853, 9.442, 18.967], [4.053, 6.002, 22.561], [5.741, 9.544, 18.895], [2.9, 7.761, 20.916], [9.307, 9.505, 22.56], [7.891, 4.257, 23.043], [9.261, 7.758, 24.518], [4.008, 0.758, 24.512], [2.642, 7.755, 23.038], [6.449, 0.753, 24.562], [1.75, 4.232, 19.006], [2.91, 0.737, 20.86], [2.874, 6.074, 18.953], [9.574, 9.526, 20.431], [8.375, 7.708, 17.47], [9.255, 0.76, 24.513], [5.424, 0.723, 20.853], [1.658, 7.778, 19.296], [10.555, 6.005, 24.146], [9.401, 3.971, 16.75], [2.642, 4.257, 23.043], [5.307, 9.503, 24.14], [6.772, 2.508, 22.754], [1.527, 9.506, 22.759], [6.774, 4.187, 19.118], [8.335, 5.589, 18.855], [6.453, 4.252, 24.572], [1.644, 4.001, 16.985], [9.301, 2.511, 22.56], [5.304, 6.004, 24.148], [2.639, 0.757, 23.041], [4.052, 2.513, 22.562], [9.526, 5.95, 20.46], [7.894, 7.755, 23.042], [4.233, 2.504, 20.468], [1.523, 6.005, 22.752], [0.368, 6.238, 18.52], [5.799, 6.127, 18.874], [0.28, 9.351, 18.646], [9.522, 2.543, 20.401], [9.259, 4.263, 24.518], [4.055, 9.503, 22.556], [1.522, 2.506, 22.751], [8.176, 4.259, 20.932], [5.423, 7.792, 20.676], [2.912, 4.268, 20.853], [10.717, 4.336, 20.434], [1.686, 0.733, 19.07], [8.146, 7.745, 20.712], [10.554, 9.505, 24.148], [4.33, 6.036, 20.418], [1.204, 7.753, 24.568], [1.198, 0.757, 24.57], [5.304, 2.506, 24.147], [0.341, 2.499, 18.768], [1.202, 4.253, 24.569], [5.394, 4.273, 20.605], [4.011, 7.756, 24.511], [4.292, 9.502, 20.45], [10.553, 2.506, 24.145], [6.882, 7.832, 19.107], [8.175, 0.777, 20.956], [6.799, 0.808, 19.427], [6.778, 9.504, 22.749], [9.301, 6.008, 22.56], [8.542, 0.352, 13.84], [9.172, 9.719, 17.0], [9.43, 5.974, 17.129], [9.576, 6.218, 15.128], [7.723, 2.975, 16.057], [1.962, 5.904, 13.801], [4.019, 2.857, 15.317], [5.591, 2.37, 18.929], [0.423, 2.426, 16.647], [0.183, 1.693, 14.434], [6.554, 1.527, 15.191], [3.976, 1.677, 11.772], [7.854, 4.259, 14.508], [6.09, 6.518, 14.359], [8.08, 2.489, 19.017], [9.048, 1.298, 16.715], [10.7, 7.729, 20.686], [8.229, 9.825, 18.927]]}, "run_times": ["melt and quench of 2 cells with the learned potential PET-MAD, 64 runs (162 atoms): 2,123 to 4,220 s each on 4 vCPUs (AMD EPYC, Intel Xeon).", "r²SCAN relaxation, 127 runs (162 atoms): 100 to 1,238 s each on 16 vCPUs (AMD EPYC, Intel Xeon).", "HSE06 single point, 4 runs (162 atoms): 411 to 592 s each on 16 vCPUs (AMD EPYC)."]}